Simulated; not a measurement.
{"material": "amorphous Zn₅₀Ge₂₅W₂₀Al₅ oxide", "nominal_atomic_percent": {"Al": 1.87, "Ge": 9.35, "O": 62.62, "W": 7.48, "Zn": 18.69}, "how_its_cells_were_made": "The learned potential PET-MAD-S 1.6 cooled 6 melts of about 101 atoms (starting temperature 3000 to 3400 K) at 66 to 75 K/ps, with its pressure corrected to DFT's, to 45% of their starting temperature, and then to 300 K in a few ps. VASP, in r²SCAN+rVV10 without spin, then relaxed each glass's atoms and volume at 0 K. Springs kept the hot anions from pairing. So fast a quench leaves more disorder than a real glass has, and the composition may really crystallise or unmix.", "cell": "Number 2 of 6. One cell's values scatter about the glass's.", "atoms_in_the_cell": {"Al": 2, "Ge": 9, "O": 64, "W": 8, "Zn": 19}, "structure": {"method": "A learned potential's quench, last relaxed in r²SCAN+rVV10 by our DFT code.", "cubic_cell_side_angstrom": 11.193, "positions_angstrom": {"Al": [[2.67, 7.22, 5.74], [8.84, 1.94, 9.78]], "Ge": [[1.31, 7.76, 8.1], [1.07, 0.79, 4.49], [10.92, 6.62, 1.21], [7.57, 9.07, 10.0], [10.84, 6.41, 4.44], [9.81, 0.42, 6.38], [10.15, 10.64, 9.22], [0.96, 4.24, 1.14], [6.38, 0.59, 8.38]], "O": [[6.53, 0.16, 6.74], [0.6, 2.75, 0.27], [9.14, 1.12, 1.77], [7.27, 2.01, 8.87], [7.09, 4.91, 9.37], [11.16, 1.67, 3.42], [6.25, 3.61, 1.65], [0.14, 10.48, 1.09], [4.74, 0.82, 9.12], [3.61, 6.96, 2.94], [9.0, 9.28, 9.0], [9.6, 9.86, 6.34], [1.47, 6.17, 1.12], [3.77, 5.62, 5.46], [2.36, 2.02, 4.98], [8.83, 3.57, 2.89], [5.07, 10.98, 4.79], [1.67, 8.68, 6.59], [1.67, 1.89, 9.23], [4.04, 8.36, 5.34], [4.76, 6.52, 8.38], [9.63, 0.51, 10.51], [9.56, 0.74, 8.09], [1.06, 4.22, 2.9], [0.74, 3.67, 7.46], [0.34, 0.78, 6.16], [10.93, 7.24, 8.4], [2.25, 6.46, 7.31], [1.53, 4.79, 9.86], [4.53, 9.31, 10.78], [7.99, 6.86, 7.42], [3.68, 3.33, 7.77], [4.23, 4.34, 3.25], [6.82, 8.78, 5.54], [4.83, 9.5, 7.64], [4.07, 1.81, 2.32], [10.42, 7.06, 2.83], [4.75, 2.92, 10.91], [0.01, 10.35, 4.03], [10.03, 7.68, 5.36], [6.59, 7.75, 9.43], [10.49, 4.98, 0.79], [5.57, 2.88, 5.13], [7.91, 9.15, 0.49], [2.86, 4.08, 0.95], [1.42, 6.76, 4.54], [8.02, 2.64, 0.05], [6.08, 5.08, 6.74], [6.54, 5.46, 4.1], [2.43, 8.9, 1.3], [2.4, 11.03, 3.75], [5.89, 0.25, 0.92], [4.23, 6.75, 0.22], [6.94, 1.44, 3.15], [8.8, 1.14, 5.18], [8.52, 9.82, 3.03], [10.65, 8.04, 0.29], [3.17, 0.41, 0.16], [2.31, 7.99, 9.58], [10.03, 3.16, 9.37], [0.54, 10.02, 9.17], [10.39, 4.88, 5.01], [5.35, 8.9, 2.15], [6.66, 10.56, 9.64]], "W": [[0.63, 3.35, 9.21], [7.87, 2.44, 1.98], [5.27, 9.55, 5.9], [5.34, 4.67, 5.0], [4.4, 3.37, 1.64], [4.72, 11.09, 10.83], [3.97, 7.96, 1.55], [6.6, 6.13, 8.21]], "Zn": [[0.2, 9.23, 5.54], [4.34, 8.26, 9.13], [1.37, 10.07, 2.5], [9.55, 7.97, 7.39], [10.67, 3.46, 3.84], [6.81, 1.32, 5.12], [9.58, 0.28, 3.5], [2.48, 6.28, 10.63], [8.61, 8.9, 4.71], [2.25, 2.78, 6.64], [6.48, 3.35, 10.3], [3.85, 1.09, 4.11], [2.47, 5.43, 3.4], [3.54, 5.15, 7.68], [9.67, 9.4, 1.4], [6.9, 10.05, 1.97], [1.03, 9.22, 10.9], [10.97, 1.16, 0.88], [3.54, 2.47, 9.47]]}}, "density": {"method": "The volume that VASP's r²SCAN+rVV10 gave after the learned potential's quench.", "known_error": "It was 4% from the measured density (root mean square) in 45 oxide glasses and dense films.", "g_per_cm3": 5.26}, "thermal_conductivity": {"method": "Calculated by the harmonic theory of Allen and Feldman, in r²SCAN+rVV10 without spin, by our plane-wave PAW DFT code. That relaxed the cell's atoms again at its volume, to 0.003 eV/Å, and found its force constants by perturbation theory, at 500 eV and Γ. They were interpolated to 4×4×4 wavevectors, with the long-ranged forces of the Born charges. A mode's diffusivity sums its couplings to the others by the heat flux, and we gave that sum's delta function a Gaussian's standard deviation of 1 meV, which is four spacings of the lower half of the modes. The modes have Bose–Einstein statistics, and the structure is frozen at every temperature. Anharmonicity, the long free paths of sound waves, any electrons' heat and a film's interfaces are left out.", "known_error": "It usually reads low, and it failed its check on films. For about 55 bulk oxide glasses at room temperature, it gave a median 0.8 of the measured value, and 0.65 to 1.1 for eight in ten. About a quarter of those were measured as diffusivities, which we multiplied by our own heat capacities. For 19 oxide and nitride films the median was 0.8 too, but that range was 0.5 to 1.6, and it predicted the changes between one laboratory's films no better than assuming none. In–Zn and In–Ga–Zn oxides read 0.45 to 0.75, and no oxide of Hf or Zr could be checked. Other temperatures are nearly unchecked, and the cold values can be much lower still, as Si₃N₄'s was at 100 K.", "at_300_k_w_per_m_k": 0.579, "along_x_y_and_z_at_300_k_w_per_m_k": [0.567, 0.571, 0.599], "by_temperature_w_per_m_k": {"100 K": 0.352, "150 K": 0.446, "200 K": 0.506, "250 K": 0.548, "300 K": 0.579, "400 K": 0.619, "500 K": 0.642, "600 K": 0.657}}, "dielectric_response": {"method": "Perturbation theory in r²SCAN+rVV10 by our DFT code, on a shifted 2×2×2 mesh, with the ions' part from the harmonic modes at Γ. One soft mode can dominate that part in a cell.", "known_error": "These weren't themselves checked against measurements. In 356 oxide cells both constants were a median 2% above those of a method in VASP, whose static constant erred by about 25% against measured oxides. That one was 1.6 to 1.8 times too high for five of nine films with much La or Zr, and only 0.4 to 0.6 of the four highest measured constants, those of Nb₂O₅, SrTa₂O₆, LaLuO₃ and a bismuth borate.", "electronic_dielectric_constant": 3.42, "static_dielectric_constant": 11.4, "mean_born_charges_e": {"Al": 3.32, "Ge": 3.3, "O": -1.84, "W": 4.89, "Zn": 2.22}}, "run_times": ["r²SCAN+rVV10 relaxation, perturbation theory with a field and Allen–Feldman sums in our DFT code (102 atoms): 530 s on 16 vCPUs (AMD EPYC)."]}